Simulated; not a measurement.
{"formula": "Tl2TeOF4", "space_group": "Cmcm", "property": "refractive index and optical absorption", "method": {"name": "r²SCAN+rVV10 by independent particles, moved to HSE06's gap, without excitons, local fields, phonons or spin–orbit coupling", "program": "dft", "known_error": "In our tests on 54 crystals with direct gaps over 1.2 eV, it missed the refractive index measured below the gap by 3% on average, while Abbe numbers were about a quarter too high, and absorption near the edge was often only half the measured."}, "notes": ["Local fields would lower the index and the absorption most for light polarised perpendicular to its layers. In our tests on four layered semiconductors, that index less the one within the layers was 0.2 to 0.6 too high, so a large birefringence may be half the real one, and a small one many times too small or of the wrong sign. If p, d or f levels of Tl and Te form a band edge, spin–orbit coupling mixes them, which can shrink the spread between polarisations.", "The onsets share the error of HSE06's gap. In our tests on ten halides of Tl or Pb, HSE06 without spin–orbit coupling missed the measured gap by 0.3 eV on average, either way.", "In our tests on five halides of Tl or Pb, HSE06's gap with the coupling was 0.4 to 1.0 eV narrower than the measured one.", "Coordinates of k are in the reciprocal axes of the conventional cell.", "The remaining notes are on the crystal's structure and ground state.", "The gap of a halide in r²SCAN+rVV10 is typically 25 to 35% too narrow, by our tests.", "With spin–orbit coupling a gap in r²SCAN+rVV10 is usually too narrow, so it needn't be nearer the real one than the gap without."], "caution": "Some of these results are doubtful; see the notes after them.", "values": {"refractive_index_at_long_wavelengths": 1.92, "electronic_permittivity": 3.68, "refractive_index_at_589_nm": 1.97, "refractive_index_at_589_nm_by_polarisation": {"along a": 1.96, "along b": 1.96, "along c": 1.99}, "birefringence_at_long_wavelengths": 0.031, "birefringence_at_589_nm": 0.038, "abbe_number": 25, "onset_of_direct_absorption_at_1_per_μm_eV": 4.6, "onset_above_band_gap_eV": 0.09, "onset_of_direct_absorption_at_10_per_μm_eV": 5.0, "direct_absorption_at_589_nm_per_μm": 0, "efficiency_of_an_ideal_solar_cell_0.5_μm_thick_by_direct_absorption_percent": 0.0}, "structure": {"cell": {"a": 6.732, "b": 13.247, "c": 6.534}, "sites": [["Tl", "4c", 0, 0.0685, 0.25], ["Tl", "4c", 0, 0.7513, 0.25], ["Te", "4c", 0, 0.3934, 0.25], ["O", "4c", 0, 0.2567, 0.25], ["F", "16h", 0.2158, 0.3858, 0.025]], "relaxed_in": "r²SCAN+rVV10", "starting_structure": "a calculated one, made by putting other elements into a structure from the Materials Project or the Crystallography Open Database and relaxing it with the learned potential PET-OMat"}, "ground_state": {"method": "r²SCAN+rVV10", "program": "dft", "energy_above_hull_meV_per_atom": 12, "magnetic_order": "none"}, "notes_on_the_results": {"notes": ["Every transition is moved up by 0.63 eV, which makes the least direct gap 4.59 eV, as in HSE06. The band gap in HSE06 is 4.51 eV, and without phonons nothing is absorbed between the two.", "The transition across r²SCAN+rVV10's least direct gap, at the zone-boundary point k = (0, 1, 0), is allowed: its Kane energy 2|p|²/m is 3.30 eV, as a mean over polarisations (0.00 along a, 0.00 along b and 9.9 along c).", "Some polarisation reaches 1 per μm at 4.59 eV, and at 5.26 eV all of them do, a spread of 0.67 eV. By axis, it is first reached at 4.95 eV along a, 5.26 eV along b and 4.59 eV along c.", "Up to 12 eV, the mean ε₂, smoothed by 0.1 eV, has peaks of 5.7 at 6.2 eV and 5.4 at 8.1 eV.", "Spin–orbit coupling, which is left out, narrows the least direct gap by 0.21 eV, and may move the onsets by as much."]}, "run_times": {"this_property": ["HSE06 single point with band energies (16 atoms, 3×3×3 k-mesh, bands at 7 k-points): 31 s on 16 vCPUs (Intel Xeon).", "r²SCAN+rVV10 single point with independent-particle optics (16 atoms, 72 k-points, 36-point k-mesh for the optics, 134 bands, k·p interpolation between the k-points): 34 s on 4 vCPUs (AMD EPYC).", "r²SCAN+rVV10 single point with independent-particle optics (16 atoms, 72 k-points, 1 k-point for the optics, 32 empty bands): 28 s on 4 vCPUs (AMD EPYC).", "Together these used 12 vCPU-minutes."]}}